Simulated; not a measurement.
{"formula": "AgAlSe2", "space_group": "P4_2/m", "property": "Raman spectrum", "method": {"name": "harmonic modes at Γ, from force constants by displacements in r²SCAN+rVV10, and Born charges and Raman tensors by perturbation theory in r²SCAN, with Placzek's formula for a powder's areas at 532 nm and 300 K, off resonance", "program": "The DFT code, with our own scripts for the modes, their symmetries and their areas", "known_error": "In our tests on 40 insulators, half of 110 measured Raman lines were met within 1.4%, and nine in ten within 7%; the line of largest area was the one that is measured strongest in 8 of 10 crystals (whose spectra we took from memory), and no efficiency was set against a measured one."}, "notes": ["Strongest means of largest area. Widths aren't calculated, and a narrow line may stand taller.", "Only a few kinds of bond are examined in naming a mode's motion, so it may also stretch others.", "The remaining notes are on the crystal's structure and ground state.", "r²SCAN+rVV10 puts Cu's and Ag's filled d levels too high, so such a compound's gap is typically 0.6 to 1.1 eV too narrow, and can close."], "values": {"lines_allowed_by_symmetry": 7, "strongest_line_cm-1": 204, "strongest_line_percent_of_area": 50, "strongest_line_efficiency_1e-9_per_cm_per_sr": 980, "total_efficiency_1e-9_per_cm_per_sr": 1900, "lines": [{"frequency_cm-1": 89, "symmetry": "Eg", "area_percent_of_strongest": 30, "kinetic_energy_and_motion": "Se 83%, Al 17%"}, {"frequency_cm-1": 155, "symmetry": "Ag", "area_percent_of_strongest": 33, "kinetic_energy_and_motion": "Se 100%; stretches Ag–Se"}, {"frequency_cm-1": 163, "symmetry": "Bg", "area_percent_of_strongest": 4, "kinetic_energy_and_motion": "Se 96%"}, {"frequency_cm-1": 177, "symmetry": "Bg", "area_percent_of_strongest": 16, "kinetic_energy_and_motion": "Se 97%"}, {"frequency_cm-1": 204, "symmetry": "Ag", "area_percent_of_strongest": 100, "kinetic_energy_and_motion": "Se 100%"}, {"frequency_cm-1": 287, "symmetry": "Eg", "area_percent_of_strongest": 14, "kinetic_energy_and_motion": "Al 83%, Se 17%; stretches Al–Se"}, {"frequency_cm-1": 438, "symmetry": "Bg", "area_percent_of_strongest": 2, "kinetic_energy_and_motion": "Al 93%; stretches Al–Se"}], "optical_modes_by_where_symmetry_allows_them": {"Raman": "2Ag + 3Bg + 2Eg", "infrared": "2Au + 4Eu", "neither Raman nor infrared": "2Bu"}, "mean_electronic_permittivity": 4.68}, "structure": {"cell": {"a": 6.095, "c": 6.073}, "sites": [["Ag", "2c", 0, 0.5, 0], ["Al", "2e", 0, 0, 0.25], ["Se", "4j", 0.2521, 0.177, 0]], "relaxed_in": "r²SCAN+rVV10", "starting_structure": "a calculated one from the Open Quantum Materials Database"}, "ground_state": {"method": "r²SCAN+rVV10", "program": "dft", "energy_above_hull_meV_per_atom": 97, "magnetic_order": "none"}, "notes_on_the_results": {"notes": ["In the vibration at 204 cm⁻¹, with the largest move of an atom taken as 0.1 Å, the first-order changes of length include +0.08 Å for Al–Se (2.41 Å long).", "A separate calculation of its harmonic spectrum, by frozen waves, found no imaginary mode at its own wavevectors.", "The remaining notes are on the crystal's structure and ground state.", "The crystal lies 97 meV per atom above another structure of this formula, a measured one (COD 1509160) in space group I-42d."]}, "run_times": {"this_property": ["r²SCAN+rVV10 finite-difference Γ-point phonons with their ground state (8 atoms, 48 k-points): 22 s on 16 vCPUs (AMD EPYC).", "r²SCAN DFPT permittivity and Born charges with their ground state (8 atoms, 48 k-points, further k-points of its own for the field's response): 15 s on 16 vCPUs (AMD EPYC).", "r²SCAN DFPT Raman tensors and χ⁽²⁾ with their ground state (8 atoms, 3×3×3 k-mesh, 6×6×6 k-mesh for the density and further k-points of its own for the field's response): 1.9 min on 16 vCPUs (Intel Xeon).", "Together these used 41 vCPU-minutes."]}}